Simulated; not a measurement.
{"formula": "Na2Np2O7", "space_group": "P2_1/c", "property": "Mössbauer parameters", "of": {"nucleus": "237Np"}, "method": {"name": "r²SCAN", "program": "dft", "known_error": "In our tests its isomer shifts missed 6 measured ones by 6 mm/s on average, of a range of 92."}, "notes": ["The parameters are for atoms at rest. They are calculated with harder PAW data than usual. Velocities are for the γ ray of 59.54 keV. They are calculated without the U, on the structure and in the magnetic order that r²SCAN+U gave. The coupling is eQVzz, for the ground level's tabulated quadrupole moment Q of +3886 mb (Stone, IAEA, INDC(NDS)-0833, 2021).", "The isomer shift is against NpAl₂, from the density at the nucleus by a straight line that is fitted to the measured shifts of 6 sites. So few sites, of which only one is in a metal, make the known error itself unsure. The one of Np(VI) was missed by 16 mm/s when it was left out of the fit. We haven't compared this nucleus's calculated couplings with measured ones.", "Spin–orbit coupling is left out, which can move the gradients at and beside Np. In our tests it moved some heavy elements' by next to nothing, and Bi's in Bi₂Se₃ by over half.", "The gradients are those of the magnetic state, whose order, uneven filling of the orbitals or slight distortion can give a site a gradient or an asymmetry that the structure's symmetry forbids.", "The remaining notes are on the crystal's structure and ground state.", "The ground state's moments on neptunium are the spins alone, without the orbital moments that spin–orbit coupling brings. The real moments on neptunium, and their order, may be quite different, or they may vanish.", "With spin–orbit coupling a gap in r²SCAN+U is usually too narrow, so it needn't be nearer the real one than the gap without.", "r²SCAN+U can choose the wrong magnetic order, or give one to a crystal that really has none."], "caution": "The crystal's structure or ground state is in some doubt; see the notes after the results.", "structure": {"cell": {"a": 6.293, "b": 7.844, "c": 6.906, "beta": 111.86}, "sites": [["Na", "4e", 0.497, 0.1203, 0.7628], ["Np", "4e", 0.0035, 0.1227, 0.2759], ["O", "2a", 0, 0, 0], ["O", "4e", 0.0268, 0.1385, 0.615], ["O", "4e", 0.3116, 0.6364, 0.3287], ["O", "4e", 0.3159, 0.1138, 0.3806]], "relaxed_in": "r²SCAN+U (U = 1 eV on Np)", "starting_structure": "a guess, made by putting other elements into another crystal's structure, and relaxing or resizing it with learned potentials"}, "values": {"sites": {"Np": {"isomer_shift_mm_per_s": -55, "quadrupole_coupling_mm_per_s": null}}}, "ground_state": {"method": "r²SCAN+U", "program": "dft", "energy_above_hull_meV_per_atom": 5, "magnetic_order": "antiferromagnetic"}, "notes_on_the_results": {"notes": ["At Np the calculation gives a quadrupole coupling eQVzz of ±150.04 mm/s, from Vzz = ±76.7 and η = 0.99, with Vzz in 10²¹ V/m².", "No quadrupole coupling is given as a value, since the f shell may be partly filled, and this calculation can't be relied on for which of its orbitals are filled.", "No hyperfine field is given, since at Np it usually comes mostly from the 5f electrons' orbital moment, which needs spin–orbit coupling.", "The remaining notes are on the crystal's structure and ground state.", "The crystal lies 5 meV per atom above another structure of this formula, one built by analogy with a form of Na₂U₂O₇, in space group C2/m.", "The electrons with a U may settle in several states, and this is the lowest that a search found in this cell."]}, "run_times": {"this_property": ["r²SCAN single point (22 atoms, 36 k-points, spin-polarised): 3.5 min on 4 vCPUs (Intel Xeon).", "r²SCAN single point (22 atoms, 120 k-points, spin-polarised): 3.0 min on 16 vCPUs (Intel Xeon).", "r²SCAN single point with electric field gradients (22 atoms, 120 k-points, spin-polarised, 800 eV cutoff): 6.5 min on 16 vCPUs (Intel Xeon).", "Together these used 2.8 vCPU-hours."]}}